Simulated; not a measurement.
{"formula": "Mg2RhAl4Ge2", "space_group": "I4/mmm", "property": "plasma frequency and Fermi velocity", "method": {"name": "r²SCAN", "program": "The DFT code and BoltzTraP2 26.3.1", "known_error": "In our tests on 28 metals, its plasma frequencies missed the measured ones by 13% in the median and were mostly too high, most of all in the magnets Fe and FeSn, at 1.7 and 2.6 times the measured."}, "notes": ["BoltzTraP2 interpolated the bands from 302 irreducible k-points. The sums over the Fermi surface are at 300 K, without spin–orbit coupling. The plasma frequency is Drude's, unscreened. All electrons are taken to have one mean free path λ, which isn't calculated. Correlations that make electrons heavier are left out."], "structure": {"cell": {"a": 4.064, "c": 19.386}, "sites": [["Mg", "4e", 0, 0, 0.1945], ["Rh", "2a", 0, 0, 0], ["Al", "8g", 0, 0.5, 0.0734], ["Ge", "4e", 0, 0, 0.3342]], "relaxed_in": "r²SCAN", "starting_structure": "a calculated one, made by putting other elements into a structure from the Materials Project or the Crystallography Open Database and relaxing it with the learned potential PET-OMat"}, "values": {"plasma_frequency_eV": 3.36, "rms_fermi_velocity_1e5_m_per_s": 7.36, "resistivity_times_mean_free_path_1e-16_ohm_m2": 34.8, "lowest_plasma_frequency_eV": 1.81, "highest_plasma_frequency_eV": 3.91, "resistivity_times_mean_free_path_along_best_axis_1e-16_ohm_m2": 26.2, "resistivity_times_mean_free_path_along_worst_axis_1e-16_ohm_m2": 99.9}, "ground_state": {"method": "r²SCAN", "program": "dft", "energy_above_hull_meV_per_atom": 24, "magnetic_order": "none"}, "notes_on_the_results": {"notes": ["The plasma frequency is 3.91 eV in the ab plane and 1.81 along c, with a root mean square of 3.36. On their own k-mesh, these sums have 0.14 states per eV and atom at the Fermi level.", "The resistivity times λ is 26.2 × 10⁻¹⁶ Ω m² in the ab plane and 99.9 along c, with a harmonic mean of 34.8."]}, "run_times": {"this_property": ["r²SCAN single point with band energies (9 atoms, 288 k-points, bands at 60 k-points): 14 s on 4 vCPUs (AMD EPYC).", "r²SCAN single point with band energies, 4 runs (9 atoms, 288 k-points): from 8 s (bands at 157 k-points) to 12 s (bands at 320 k-points) on 16 vCPUs (AMD EPYC), summing to 42 s.", "BoltzTraP2, band interpolation and Boltzmann transport, 3 runs (9 atoms, 6 bands): from 7 s (60 irreducible k-points) to 8 s (302 irreducible k-points) on 4 vCPUs (Intel Xeon), summing to 23 s.", "Together these used 14 vCPU-minutes."]}}